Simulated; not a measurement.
{"formula": "Ni2NbSn", "space_group": "Fm-3m", "property": "relaxed structure and ground state", "method": {"name": "r²SCAN", "program": "dft", "spin_orbit_shift_from": {"band gap": "r²SCAN+SOC", "formation energy": "r²SCAN+SOC"}, "in_general": "The crystal is relaxed with density functional theory in a plane-wave PAW code, using r²SCAN, a meta-GGA functional, with spin. DFT starts from a learned potential's guess (PET-MAD or PET-OMat) where that lies near the starting structure, and from the starting structure too where the guess goes far. A few collinear magnetic orders are tried wherever a moment survives, and the relaxation keeps the starting symmetry unless such an order lowers it. All this is at 0 K, for perfectly ordered crystals, without zero-point energy, spin–orbit coupling, a Hubbard U or long-range dispersion forces.", "caveats": ["Grey tin, the reference for Sn, really lies about 0.02 eV per atom below white tin, the metal (Mehl et al., arXiv:2010.07168), and r²SCAN makes that 0.13. So a metal's formation energy can be about 0.1 eV too high for each Sn atom, as our fit to measured intermetallics also finds, with a wide scatter. That changes its energy above competing phases only as far as elemental Sn is one of those competing phases."]}, "notes": ["Grey tin, the reference for Sn, really lies about 0.02 eV per atom below white tin, the metal (Mehl et al., arXiv:2010.07168), and r²SCAN makes that 0.13. So a metal's formation energy can be about 0.1 eV too high for each Sn atom, as our fit to measured intermetallics also finds, with a wide scatter. That changes its energy above competing phases only as far as elemental Sn is one of those competing phases."], "structure": {"cell": {"a": 6.149}, "sites": [["Ni", "8c", 0.25, 0.25, 0.25], ["Nb", "4a", 0, 0, 0], ["Sn", "4b", 0.5, 0.5, 0.5]], "relaxed_in": "r²SCAN", "starting_structure": "a measured one from the Crystallography Open Database", "before_relaxation": {"space_group": "Fm-3m", "cell": {"a": 6.179}, "sites": [["Ni", "8c", 0.25, 0.25, 0.25], ["Nb", "4a", 0, 0, 0], ["Sn", "4b", 0.5, 0.5, 0.5]]}}, "values": {"volume_Å3_per_atom": 14.53, "density_g_per_cm3": 9.4, "formation_energy_eV_per_atom": -0.197, "cohesive_energy_eV_per_atom": 4.95, "band_gap_eV": 0.0, "formation_energy_with_spin_orbit_eV_per_atom": -0.196, "band_gap_with_spin_orbit_eV": 0.0, "magnetic_order": "none"}, "measured": ["Measured at an unlisted temperature: a = 6.179 Å (Wernick et al., Materials Letters 2, 90, 1983; COD 1539316). The relaxed volume is 1.4% smaller."], "notes_on_the_results": {"notes": ["Relaxed Ni₂NbSn: space group Fm-3m, 4 atoms in the primitive cell, 14.53 Å³ per atom, 9.40 g/cm³", "Neighbours: Ni has 4 Nb at 2.66 Å, 4 Sn at 2.66 Å and 6 Ni at 3.07 Å. Nb has 8 Ni at 2.66 Å and 6 Sn at 3.07 Å. Sn has 8 Ni at 2.66 Å and 6 Nb at 3.07 Å.", "Formation energy: −0.197 eV per atom, from ferromagnetic fcc Ni (space group Fm-3m), bcc Nb (space group Im-3m) and grey Sn (space group Fd-3m).", "Magnetism: no moments. No lower state came from starting with parallel or opposed spins.", "Band gap (r²SCAN): none, so it is a metal. The density of states at the Fermi level, averaged over about 0.1 eV, is 0.51 per eV per atom.", "In r²SCAN it is a metal with spin–orbit coupling and without it. The coupling hardly changes the density of states at the Fermi level.", "In r²SCAN the coupling raises the formation energy by 0.001 eV per atom, to −0.196."]}, "run_times": {"this_calculation": ["r²SCAN single point, 7 runs: from 4 s (4 atoms, 8×8×8 k-mesh, spin-polarised, light settings) to 11 s (8 atoms, 256 k-points, spin-polarised, light settings) on 4 vCPUs (Intel Xeon), summing to 53 s.", "r²SCAN relaxation, 2 runs (4 atoms): 8 s (9×9×9 k-mesh, 5 steps) and 17 s (15×15×15 k-mesh, 4 steps) on 4 vCPUs (Intel Xeon).", "r²SCAN single point with band energies (4 atoms, 9×9×9 k-mesh, bands at 132 k-points): 8 s on 4 vCPUs (Intel Xeon).", "r²SCAN single point with density of states (4 atoms, 13×13×13 k-mesh): 5 s on 4 vCPUs (Intel Xeon).", "r²SCAN+SOC single point with density of states (4 atoms, 13×13×13 k-mesh): 6 s on 16 vCPUs (AMD EPYC).", "Together these used 7.7 vCPU-minutes."]}}